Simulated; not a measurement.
{"material": "amorphous La₅₀Nb₃₇Ba₁₃ oxide", "nominal_atomic_percent": {"Ba": 4.63, "La": 17.83, "Nb": 13.19, "O": 64.35}, "how_its_cells_were_made": "The learned potential PET-MAD-S 1.6 cooled 6 melts of about 99 atoms (starting temperature 3900 to 4400 K) at 86 to 98 K/ps, with its pressure corrected to DFT's, to 45% of their starting temperature, and then to 300 K in a few ps. VASP, in r²SCAN+rVV10 without spin, then relaxed each glass's atoms and volume at 0 K. Springs kept the hot anions from pairing. So fast a quench leaves more disorder than a real glass has, and the composition may really crystallise or unmix.", "cell": "Number 2 of 6. One cell's values scatter about the glass's.", "atoms_in_the_cell": {"Ba": 4, "La": 19, "Nb": 13, "O": 65}, "structure": {"method": "A learned potential's quench, last relaxed in r²SCAN+rVV10 by our DFT code.", "cubic_cell_side_angstrom": 11.767, "positions_angstrom": {"Ba": [[1.62, 0.03, 9.13], [6.01, 1.38, 2.67], [5.98, 8.81, 9.37], [2.61, 10.53, 4.01]], "La": [[4.37, 6.61, 5.35], [10.09, 4.14, 0.01], [4.87, 7.5, 1.69], [2.76, 6.28, 8.39], [10.27, 10.22, 3.26], [0.07, 8.55, 6.1], [7.44, 10.04, 0.6], [0.88, 6.17, 3.14], [1.7, 2.12, 1.65], [6.57, 9.94, 4.78], [10.38, 6.64, 9.02], [10.01, 2.54, 8.13], [6.64, 4.67, 7.96], [9.12, 6.86, 2.01], [4.7, 3.81, 11.38], [5.46, 0.44, 7.85], [3.39, 3.09, 6.29], [11.47, 9.0, 11.57], [9.99, 3.65, 4.11]], "Nb": [[7.41, 2.05, 5.82], [7.39, 1.49, 10.66], [0.13, 0.95, 5.37], [1.44, 3.47, 9.87], [8.37, 6.86, 5.39], [0.4, 4.87, 6.54], [1.77, 6.31, 11.6], [3.7, 4.42, 2.8], [10.45, 0.52, 0.12], [7.72, 6.21, 10.91], [9.06, 10.91, 7.02], [3.36, 9.49, 7.11], [3.26, 10.27, 0.61]], "O": [[2.51, 2.4, 10.99], [1.85, 10.19, 11.19], [6.45, 2.49, 9.39], [8.17, 1.0, 7.36], [2.05, 4.9, 1.13], [7.1, 7.6, 0.54], [2.96, 9.08, 1.94], [11.41, 11.24, 1.34], [6.3, 0.56, 5.29], [11.64, 2.97, 6.02], [11.38, 2.14, 0.52], [6.9, 11.52, 10.21], [9.55, 9.13, 1.3], [1.79, 3.98, 8.03], [4.93, 5.19, 1.43], [8.51, 3.55, 6.49], [5.37, 8.12, 3.92], [8.4, 8.32, 4.23], [3.14, 0.07, 1.64], [11.37, 8.23, 3.76], [0.73, 7.32, 1.09], [8.66, 0.38, 0.68], [4.35, 10.56, 5.94], [4.48, 5.04, 7.38], [10.79, 11.17, 10.47], [2.15, 5.25, 5.84], [5.0, 9.76, 0.11], [11.1, 1.43, 3.77], [2.88, 4.97, 10.25], [4.7, 4.17, 4.33], [2.02, 3.68, 3.39], [9.88, 6.67, 11.48], [0.19, 2.18, 9.41], [11.27, 5.48, 5.03], [1.97, 1.15, 5.26], [6.04, 5.66, 10.18], [5.88, 2.79, 6.61], [0.6, 6.66, 7.43], [0.82, 7.3, 10.17], [9.68, 7.07, 6.65], [10.22, 9.64, 7.64], [1.57, 9.87, 7.51], [6.8, 10.66, 2.61], [8.68, 4.91, 9.72], [10.67, 4.91, 2.23], [8.55, 5.57, 4.08], [7.34, 10.17, 7.31], [7.97, 2.38, 4.07], [10.78, 0.55, 6.94], [3.57, 1.54, 7.95], [8.98, 10.84, 5.2], [3.95, 2.79, 1.71], [0.34, 4.75, 10.72], [4.06, 10.46, 8.65], [6.44, 2.17, 0.31], [4.31, 7.92, 7.64], [10.91, 4.64, 8.0], [8.06, 5.08, 0.69], [8.19, 7.6, 9.67], [9.24, 2.0, 10.48], [2.57, 8.35, 5.62], [6.77, 6.57, 6.31], [3.33, 7.26, 11.53], [0.2, 10.83, 4.91], [3.28, 6.29, 3.22]]}}, "density": {"method": "The volume that VASP's r²SCAN+rVV10 gave after the learned potential's quench.", "known_error": "It was 4% from the measured density (root mean square) in 45 oxide glasses and dense films.", "g_per_cm3": 5.54}, "thermal_conductivity": {"method": "Calculated by the harmonic theory of Allen and Feldman, in r²SCAN+rVV10 without spin, by our plane-wave PAW DFT code. That relaxed the cell's atoms again at its volume, to 0.003 eV/Å, and found its force constants by perturbation theory, at 500 eV and Γ. They were interpolated to 4×4×4 wavevectors, with the long-ranged forces of the Born charges. A mode's diffusivity sums its couplings to the others by the heat flux, and we gave that sum's delta function a Gaussian's standard deviation of 0.88 meV, which is four spacings of the lower half of the modes. The modes have Bose–Einstein statistics, and the structure is frozen at every temperature. Anharmonicity, the long free paths of sound waves, any electrons' heat and a film's interfaces are left out.", "known_error": "It usually reads low, and it failed its check on films. For about 55 bulk oxide glasses at room temperature, it gave a median 0.8 of the measured value, and 0.65 to 1.1 for eight in ten. About a quarter of those were measured as diffusivities, which we multiplied by our own heat capacities. For 19 oxide and nitride films the median was 0.8 too, but that range was 0.5 to 1.6, and it predicted the changes between one laboratory's films no better than assuming none. In–Zn and In–Ga–Zn oxides read 0.45 to 0.75, and no oxide of Hf or Zr could be checked. Other temperatures are nearly unchecked, and the cold values can be much lower still, as Si₃N₄'s was at 100 K.", "cautions": ["Some of these results are doubtful; see the notes after them."], "at_300_k_w_per_m_k": 0.635, "along_x_y_and_z_at_300_k_w_per_m_k": [0.647, 0.656, 0.601], "by_temperature_w_per_m_k": {"100 K": 0.379, "150 K": 0.481, "200 K": 0.551, "250 K": 0.6, "300 K": 0.635, "400 K": 0.678, "500 K": 0.702, "600 K": 0.717}, "notes_on_the_results": {"cautions": ["In this cell, some interpolated modes away from Γ are imaginary, and are left out."]}}, "dielectric_response": {"method": "Perturbation theory in r²SCAN+rVV10 by our DFT code, on a shifted 2×2×2 mesh, with the ions' part from the harmonic modes at Γ. One soft mode can dominate that part in a cell.", "known_error": "These weren't themselves checked against measurements. In 356 oxide cells both constants were a median 2% above those of a method in VASP, whose static constant erred by about 25% against measured oxides. That one was 1.6 to 1.8 times too high for five of nine films with much La or Zr, and only 0.4 to 0.6 of the four highest measured constants, those of Nb₂O₅, SrTa₂O₆, LaLuO₃ and a bismuth borate.", "electronic_dielectric_constant": 4.03, "static_dielectric_constant": 19.6, "mean_born_charges_e": {"Ba": 2.87, "La": 4.17, "Nb": 4.91, "O": -2.38}}, "run_times": ["r²SCAN+rVV10 relaxation, perturbation theory with a field and Allen–Feldman sums in our DFT code (101 atoms): 976 s on 16 vCPUs (AMD EPYC)."]}